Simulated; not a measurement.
{"material": "P6₃/mmc ZrNi₃(10-10) on Fm-3m VN(100)", "family": "joints between two conductors", "design": {"substrate": "VN", "film": "ZrNi3", "fit": 1}, "method": "One abrupt interface between two stoichiometric slabs in vacuum, at 0 K, with the film strained to the substrate. Indices are on the axes of each space group's standard setting. Each crystal was relaxed beforehand in r²SCAN+rVV10 in VASP. The learned potential PET-MAD ranked its faces and endings, and with D3 chose the arrangement, and but for magnetic metals and some other magnets set the film's thinning and inner displacements and each slab's far face, which DFT holds as they are. r²SCAN+rVV10 in our DFT code (PAW, 480 eV, dipole correction) relaxed up to 6 Å on each side of the interface, and the same atoms of each slab alone, for up to three pairs of endings. The values are those of the pair with the highest work of separation less the cost of its two cuts, which is the potential's less what the bare slabs gain in DFT.", "check_against_measurements": {"summary": "The works were compared with published values for 30 pairs. The 6 pairs of solid elements, whose values rest on estimated surface energies, were 0.27 J/m² off (root mean square), but the 24 of a metal on a carbide, nitride or boride, mostly measured as liquid drops and then raised by 28% (the median by which the solid metals' calculated surface energies exceed their liquids' measured surface tensions), were 1.3 J/m² too high on average, and their differences hardly beat predicting none (1.15 against 1.26 J/m²). The work functions of 41 faces, nearly all of elements, were 0.31 eV off, and 0.11 eV too low on average. Works between other compounds, and the distance, are unchecked. About a fifth of the library was added after this comparison: most of its magnets, ordered alloys and semimetals, every crystal of over 24 atoms, and those with Pr, Nd or a noble gas.", "properties": {"work of separation": {"bar": "missed, with an error in a change of 1.18 J/m², against a bar of 0.45 and 1.44 for predicting no change", "least_change_taken_as_resolved": "1.45 J/m²"}, "contact potential": {"bar": "missed, with an error in a change of 0.41 eV, against a bar of 0.30 and 0.82 for predicting no change", "least_change_taken_as_resolved": "0.45 eV"}}}, "warnings": ["VN is taken to have no magnetic order, and so has no spin here, whether or not r²SCAN would give it a moment.", "Nothing tests how far the two crystals would react in time, or whether this interface could be grown. Other faces, endings or oxygen contents can give very different values."], "substrate": {"formula": "VN", "space_group": "Fm-3m", "lattice_lengths_A": [4.099, 4.099, 4.099], "face": "(100)", "cells_in_the_ending": 1, "outer_planes_before_relaxing": "VN, VN at 2.0 Å", "on_the_relaxed_bare_face": "each element's outermost atom lies at a depth of 0.0 Å for N and 0.3 Å for V", "bare_work_function_eV": 3.73}, "film": {"formula": "ZrNi3", "space_group": "P6_3/mmc", "lattice_lengths_A": [5.248, 5.248, 4.263], "face": "(10-10)", "cells_in_the_ending": 1, "outer_planes_before_relaxing": "Ni₂, ZrNi at 0.8 Å, ZrNi at 2.4 Å", "on_the_relaxed_bare_face": "each element's outermost atom lies at a depth of 0.0 Å for Ni and 0.8 Å for Zr", "note": "The lattice lengths are the unstrained crystal's, and the bare levels the strained film's.", "bare_work_function_eV": 4.89}, "fit": "3 cells of ZrNi₃(10-10) on 8 of VN(100), with [1-213] along [01-3], in 67.2 Å² and 168 atoms; the film is strained by +4.5% and −4.2% in the plane and +0.1% along its normal", "values": {"work_of_separation_J_per_m2": 2.61, "shortest_distance_across_A": 1.89, "contact_potential_eV": 1.16}, "standard_errors": {}, "definitions": {"work_of_separation_J_per_m2": "The energy to part the interface into two relaxed slabs, with the film still strained.", "shortest_distance_across_A": "The shortest distance between an atom of the substrate and one of the film.", "contact_potential_eV": "The film's work function less the substrate's, on the bare faces that join."}, "search": ["the learned potential PET-MAD, with D3's dispersion, relaxed 32 placings of 2 pairs of endings, and has a work of separation of 2.94 J/m² for this one", "VN ends, before relaxing and in one cell of its face, in VN, VN at 2.0 Å", "ZrNi₃ ends, before relaxing and in one cell of its face, in Ni₂, ZrNi at 0.8 Å, ZrNi at 2.4 Å"], "other_endings": ["in the same DFT with ZrNi₃ ending in ZrNi, Ni₂ at 0.8 Å, Ni₂ at 2.2 Å, ZrNi at 3.0 Å, which ranks 0.10 J/m² behind: contact potential +0.20 eV and work of separation 2.48 J/m², with a bare work function of 3.93 eV for ZrNi₃ and Ni–N nearest across (its joined cell's furthest atom, of Zr, moved 0.39 Å)"], "bonding": "shortest distance across 1.89 Å (Ni–N, the film's atom first); contacts within 1.17 times their covalent radii and 0.7 Å of both atoms' shortest: Ni–N 8.9 per nm² at 1.89–2.08 Å, Ni–V 14.9 per nm² at 2.36–2.82 Å, Zr–N 3.0 per nm² at 2.56–2.60 Å, Zr–V 6.0 per nm² at 3.04–3.16 Å", "structure": {"cell_A": [[2.899, 5.797, 0.0], [-8.696, 5.797, 0.0], [0.0, 0.0, 38.4]], "symbols": "V N V N V N V N V N V N V N V N V N V N V N V N V N V N V N V N V N V N V N V N V N V N V N V N V N V N V N V N V N V N V N V N V N V N V N V N V N V N V N V N V N V N V N V N V N V N V N V N Ni Ni Ni Zr Zr Ni Ni Ni Ni Ni Ni Zr Zr Ni Ni Ni Ni Ni Ni Zr Zr Ni Ni Ni Ni Ni Ni Zr Zr Ni Ni Ni Ni Ni Ni Zr Zr Ni Ni Ni Ni Ni Ni Zr Zr Ni Ni Ni Ni Ni Ni Zr Zr Ni Ni Ni Ni Ni Ni Zr Zr Ni Ni Ni Ni Ni Ni Zr Zr Ni Ni Ni", "substrate_atoms": 96, "positions_from_the_learned_potential_A": [[-4.35, 7.25, 7.29], [-5.79, 8.7, 7.04], [-5.8, 5.79, 9.09], [-4.34, 7.24, 9.2], [-4.35, 7.25, 11.24], [-5.8, 5.8, 11.24], [-5.77, 5.95, 13.21], [-4.19, 7.26, 13.23], [-4.42, 7.25, 15.21], [-5.7, 5.74, 15.26], [-5.78, 5.8, 17.21], [-4.21, 7.24, 17.25], [-4.35, 10.15, 7.29], [-8.69, 5.8, 7.04], [-5.8, 8.69, 9.09], [-4.34, 10.14, 9.2], [-4.35, 10.15, 11.24], [-5.8, 8.7, 11.24], [-5.71, 8.59, 13.25], [-4.23, 10.12, 13.25], [-4.37, 10.29, 15.23], [-5.74, 8.75, 15.3], [-5.61, 8.57, 17.27], [-4.25, 10.13, 17.29], [-1.45, 4.35, 7.29], [-2.89, 5.8, 7.04], [-2.9, 2.9, 9.09], [-1.45, 4.35, 9.2], [-1.45, 4.35, 11.24], [-2.9, 2.9, 11.24], [-2.94, 2.92, 13.27], [-1.39, 4.3, 13.32], [-1.42, 4.32, 15.44], [-2.76, 2.85, 15.35], [-2.73, 2.99, 17.41], [-1.33, 4.42, 17.56], [-1.45, 7.25, 7.29], [-2.89, 8.7, 7.04], [-2.9, 5.79, 9.09], [-1.45, 7.24, 9.2], [-1.45, 7.25, 11.24], [-2.9, 5.8, 11.24], [-2.65, 5.81, 13.17], [-1.3, 7.21, 13.31], [-1.35, 7.32, 15.43], [-2.82, 5.82, 15.24], [-2.85, 5.78, 17.17], [-1.35, 7.31, 17.54], [-4.35, 4.35, 7.29], [-5.79, 5.8, 7.04], [-2.9, 8.69, 9.09], [-4.34, 4.35, 9.2], [-4.35, 4.35, 11.24], [-2.9, 8.7, 11.24], [-2.64, 8.7, 13.2], [-4.27, 4.46, 13.23], [-4.2, 4.2, 15.18], [-2.85, 8.69, 15.24], [-2.68, 8.74, 17.17], [-4.23, 4.39, 17.26], [-7.25, 7.25, 7.29], [0.0, 2.9, 7.04], [-5.8, 11.59, 9.09], [-7.24, 7.24, 9.2], [-7.25, 7.25, 11.24], [0.0, 0.0, 11.24], [-8.48, 5.83, 13.21], [-7.23, 7.32, 13.33], [-7.1, 7.24, 15.48], [-8.6, 5.84, 15.34], [-5.72, 11.49, 17.8], [-7.17, 7.21, 17.58], [1.45, 4.35, 7.29], [0.0, 5.8, 7.04], [0.0, 2.9, 9.09], [1.45, 4.35, 9.2], [1.45, 4.35, 11.24], [0.0, 2.9, 11.24], [0.12, 3.05, 13.19], [1.61, 4.37, 13.31], [1.53, 4.42, 15.48], [0.11, 2.9, 15.31], [-0.01, 2.98, 17.26], [1.52, 4.31, 17.54], [-1.45, 1.45, 7.29], [-2.89, 2.9, 7.04], [0.0, 5.79, 9.09], [-1.45, 1.45, 9.2], [-1.45, 1.45, 11.24], [0.0, 5.8, 11.24], [0.11, 5.67, 13.17], [-1.38, 1.45, 13.26], [-1.32, 1.34, 15.29], [0.05, 5.79, 15.26], [0.18, 5.79, 17.21], [-1.34, 1.44, 17.37], [1.73, 4.98, 31.36], [-7.33, 6.02, 31.36], [-0.39, 6.47, 30.71], [-0.87, 1.64, 30.65], [-6.19, 6.47, 29.16], [-5.7, 11.3, 29.04], [0.9, 7.0, 28.32], [0.26, 2.07, 28.32], [-7.46, 5.94, 26.92], [1.85, 5.07, 26.92], [-0.87, 1.64, 26.2], [-0.39, 6.47, 26.1], [-5.7, 11.3, 24.61], [0.58, 4.53, 24.51], [0.4, 2.18, 23.79], [0.73, 6.9, 23.76], [1.73, 4.97, 22.37], [-7.35, 6.01, 22.41], [-7.16, 8.42, 21.69], [-0.89, 1.7, 21.58], [-6.13, 6.48, 20.12], [-5.68, 11.33, 20.2], [-1.83, 1.27, 19.22], [0.55, 1.99, 19.37], [-3.1, 3.04, 31.36], [-0.56, 4.09, 31.36], [-5.22, 4.54, 30.71], [-2.8, 5.5, 30.65], [0.58, 4.54, 29.16], [-1.84, 3.57, 29.04], [-3.93, 5.07, 28.32], [-1.67, 5.93, 28.32], [-0.7, 4.01, 26.92], [-2.98, 3.13, 26.92], [-2.8, 5.5, 26.2], [-5.22, 4.53, 26.1], [-1.84, 3.57, 24.61], [-1.36, 8.4, 24.51], [-1.54, 6.02, 23.75], [-4.06, 4.97, 23.75], [-3.11, 3.09, 22.34], [-0.57, 4.15, 22.35], [-0.39, 6.47, 21.6], [-2.88, 5.59, 21.43], [0.58, 4.56, 19.97], [-1.95, 3.62, 19.94], [-4.21, 4.82, 19.12], [-1.53, 5.94, 19.13], [-5.03, 6.91, 31.36], [-2.5, 7.96, 31.36], [-7.15, 8.4, 30.71], [-4.73, 9.37, 30.65], [-1.36, 8.4, 29.16], [-3.77, 7.43, 29.04], [-5.87, 8.93, 28.32], [-3.61, 9.8, 28.32], [-2.63, 7.87, 26.92], [-4.91, 7.0, 26.92], [-4.74, 9.37, 26.2], [-7.15, 8.4, 26.1], [-3.77, 7.43, 24.61], [-6.19, 6.47, 24.51], [-3.44, 9.9, 23.77], [-6.01, 8.84, 23.79], [-5.09, 6.85, 22.45], [-2.43, 7.96, 22.43], [-5.2, 4.5, 21.6], [-4.64, 9.24, 21.57], [-1.45, 8.27, 20.03], [-3.88, 7.33, 19.12], [-6.01, 9.04, 19.52], [-3.77, 9.91, 19.14]], "relaxed_positions_A": [[-4.35, 7.25, 7.29], [-5.79, 8.7, 7.04], [-5.8, 5.79, 9.09], [-4.34, 7.24, 9.2], [-4.35, 7.25, 11.24], [-5.8, 5.8, 11.24], [-5.82, 5.97, 13.22], [-4.22, 7.24, 13.24], [-4.43, 7.21, 15.22], [-5.81, 5.74, 15.28], [-5.82, 5.77, 17.23], [-4.31, 7.23, 17.31], [-4.35, 10.15, 7.29], [-8.69, 5.8, 7.04], [-5.8, 8.69, 9.09], [-4.34, 10.14, 9.2], [-4.35, 10.15, 11.24], [-5.8, 8.7, 11.24], [-5.8, 8.47, 13.2], [-4.34, 10.13, 13.23], [-4.46, 10.23, 15.18], [-5.8, 8.69, 15.28], [-5.81, 8.44, 17.27], [-4.35, 10.08, 17.34], [-1.45, 4.35, 7.29], [-2.89, 5.8, 7.04], [-2.9, 2.9, 9.09], [-1.45, 4.35, 9.2], [-1.45, 4.35, 11.24], [-2.9, 2.9, 11.24], [-3.08, 2.9, 13.23], [-1.48, 4.28, 13.33], [-1.49, 4.33, 15.45], [-2.85, 2.84, 15.35], [-2.71, 2.98, 17.39], [-1.45, 4.45, 17.61], [-1.45, 7.25, 7.29], [-2.89, 8.7, 7.04], [-2.9, 5.79, 9.09], [-1.45, 7.24, 9.2], [-1.45, 7.25, 11.24], [-2.9, 5.8, 11.24], [-2.73, 5.78, 13.17], [-1.38, 7.17, 13.32], [-1.46, 7.32, 15.47], [-2.88, 5.8, 15.26], [-2.99, 5.8, 17.2], [-1.44, 7.33, 17.55], [-4.35, 4.35, 7.29], [-5.79, 5.8, 7.04], [-2.9, 8.69, 9.09], [-4.34, 4.35, 9.2], [-4.35, 4.35, 11.24], [-2.9, 8.7, 11.24], [-2.71, 8.7, 13.21], [-4.35, 4.46, 13.26], [-4.27, 4.25, 15.25], [-2.93, 8.7, 15.24], [-2.8, 8.79, 17.17], [-4.31, 4.36, 17.34], [-7.25, 7.25, 7.29], [0.0, 2.9, 7.04], [-5.8, 11.59, 9.09], [-7.24, 7.24, 9.2], [-7.25, 7.25, 11.24], [0.0, 0.0, 11.24], [-8.76, 5.77, 13.25], [-7.36, 7.24, 13.34], [-7.2, 7.23, 15.53], [-8.69, 5.79, 15.38], [-5.71, 11.46, 17.76], [-7.3, 7.18, 17.67], [1.45, 4.35, 7.29], [0.0, 5.8, 7.04], [0.0, 2.9, 9.09], [1.45, 4.35, 9.2], [1.45, 4.35, 11.24], [0.0, 2.9, 11.24], [0.03, 3.02, 13.22], [1.53, 4.3, 13.32], [1.45, 4.34, 15.51], [0.01, 2.88, 15.33], [-0.15, 2.99, 17.28], [1.43, 4.31, 17.58], [-1.45, 1.45, 7.29], [-2.89, 2.9, 7.04], [0.0, 5.79, 9.09], [-1.45, 1.45, 9.2], [-1.45, 1.45, 11.24], [0.0, 5.8, 11.24], [0.03, 5.65, 13.18], [-1.47, 1.44, 13.26], [-1.36, 1.32, 15.27], [-0.01, 5.77, 15.3], [-0.0, 5.73, 17.23], [-1.46, 1.4, 17.39], [1.65, 4.91, 31.4], [-7.41, 5.96, 31.4], [-0.47, 6.41, 30.75], [-0.95, 1.57, 30.69], [-6.27, 6.4, 29.2], [-5.78, 11.24, 29.08], [0.82, 6.94, 28.36], [0.18, 2.0, 28.36], [-7.54, 5.87, 26.96], [1.78, 5.0, 26.96], [-0.95, 1.57, 26.23], [-0.47, 6.4, 26.14], [-5.78, 11.24, 24.64], [0.5, 4.47, 24.55], [0.32, 2.12, 23.84], [0.64, 6.83, 23.8], [1.65, 4.91, 22.41], [-7.42, 5.94, 22.44], [-7.23, 8.36, 21.74], [-0.95, 1.62, 21.64], [-6.21, 6.44, 20.17], [-5.76, 11.27, 20.21], [-1.89, 1.21, 19.23], [0.44, 1.96, 19.42], [-3.18, 2.98, 31.4], [-0.64, 4.03, 31.4], [-5.3, 4.47, 30.75], [-2.88, 5.44, 30.69], [0.5, 4.47, 29.2], [-1.92, 3.51, 29.08], [-4.01, 5.01, 28.36], [-1.75, 5.87, 28.36], [-0.78, 3.94, 26.96], [-3.06, 3.07, 26.96], [-2.88, 5.44, 26.23], [-5.3, 4.47, 26.14], [-1.92, 3.51, 24.64], [-1.43, 8.34, 24.55], [-1.63, 5.97, 23.78], [-4.14, 4.89, 23.79], [-3.2, 3.0, 22.36], [-0.66, 4.09, 22.39], [-0.49, 6.41, 21.62], [-2.96, 5.51, 21.51], [0.53, 4.51, 20.01], [-2.02, 3.49, 20.07], [-4.25, 4.8, 19.21], [-1.72, 5.75, 19.21], [-5.11, 6.85, 31.4], [-2.58, 7.89, 31.4], [-7.23, 8.34, 30.75], [-4.81, 9.3, 30.69], [-1.43, 8.34, 29.2], [-3.85, 7.37, 29.08], [-5.94, 8.87, 28.36], [-3.69, 9.73, 28.36], [-2.71, 7.81, 26.96], [-4.99, 6.93, 26.96], [-4.82, 9.3, 26.23], [-7.23, 8.34, 26.14], [-3.85, 7.37, 24.64], [-6.27, 6.4, 24.55], [-3.52, 9.84, 23.81], [-6.08, 8.77, 23.83], [-5.17, 6.78, 22.49], [-2.51, 7.91, 22.45], [-5.28, 4.43, 21.63], [-4.72, 9.2, 21.59], [-1.54, 8.17, 19.96], [-3.97, 7.31, 19.18], [-6.09, 8.99, 19.55], [-3.84, 9.89, 19.18]], "largest_force_eV_per_A": 0.076}, "run_times": ["structure search with the learned potential PET-MAD and D3 (168 atoms): 491 s on 16 vCPUs (AMD EPYC).", "r²SCAN+rVV10 relaxation of a slab in our DFT code, 7 runs (72 to 168 atoms): 95 to 3,544 s each on 16 vCPUs (AMD EPYC, Intel Xeon).", "r²SCAN+rVV10 single point of a slab in our DFT code, 2 runs (168 atoms): 240 to 639 s each on 60 vCPUs (AMD EPYC).", "r²SCAN+rVV10 single point of a slab in our DFT code, 3 runs (72 to 96 atoms): 88 to 194 s each on 16 vCPUs (AMD EPYC, Intel Xeon)."]}